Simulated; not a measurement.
{"formula": "FrVI3", "space_group": "P6_3/mmc", "property": "effective masses", "method": {"name": "r²SCAN+U+rVV10 without spin–orbit coupling or phonons, as the bare bands' conductivity masses, averaged over each edge's carriers at 300 K", "program": "The DFT code and BoltzTraP2 26.3.1"}, "notes": ["A carrier's mass is the harmonic mean over directions.", "The distance to the next band is the least at one k-point, among the states within 0.1 eV of the edge.", "The masses are averaged over magnetic domains.", "Spin–orbit coupling on its heavy atoms can change the masses markedly.", "Spin–orbit coupling splits a degenerate valence top, and can make the holes' density-of-states mass lighter.", "The moments are held in their order, which a real crystal may have lost at 300 K. Another order, even of nearly the same energy, can halve or double a heavy mass.", "These masses can depend strongly on the U, and with the same U two codes differed by a quarter in one of our tests. Real carriers in such a crystal may hop as small polarons, which are left out.", "The remaining notes are on the crystal's structure and ground state.", "Nearly all the compounds of Fr from which the hull is built are copies of like elements' compounds, so a missing competing phase is likelier than usual.", "In our tests on five chlorides and bromides, the gap in r²SCAN with a U was up to 1.5 eV too narrow.", "r²SCAN+U+rVV10 can choose the wrong magnetic order, or give one to a crystal that really has none."], "caution": "Some of these results are doubtful; see the notes after them.", "structure": {"cell": {"a": 8.167, "c": 6.787}, "sites": [["Fr", "2c", "1/3", "2/3", 0.25], ["V", "2a", 0, 0, 0], ["I", "6h", 0.8369, 0.6738, 0.25]], "relaxed_in": "r²SCAN+U+rVV10 (U = 1 eV on V)", "starting_structure": "a guess, made by putting other elements into another crystal's structure, with its cell estimated from like compounds, by learned potentials and a fit to DFT's volumes"}, "values": {"electron_mass_mₑ": 3.4, "electron_masses_by_direction_mₑ": {"in the ab plane": 3.6, "along c": 3.1}, "electron_density_of_states_mass_mₑ": 3.3, "effective_density_of_conduction_states_at_300_K_per_cm3": 1.5e+20, "distance_to_the_next_conduction_band_of_its_spin_eV": 0.0, "hole_mass_mₑ": 4.8, "hole_masses_by_direction_mₑ": {"in the ab plane": 7.9, "along c": 2.7}, "hole_density_of_states_mass_mₑ": 7.1, "effective_density_of_valence_states_at_300_K_per_cm3": 4.8e+20, "distance_to_the_next_valence_band_of_its_spin_eV": 0.0}, "ground_state": {"method": "r²SCAN+U+rVV10", "program": "dft", "energy_above_hull_meV_per_atom": 0, "magnetic_order": "antiferromagnetic"}, "notes_on_the_results": {"notes": ["Two bands of one spin meet at the valence top, to within 5 meV.", "The magnetic cell is twice as large as the crystal's primitive cell. That folds the bands, so the next band can be the same one, brought from another wavevector."], "on_the_method": {"known_error": "We have no test on magnets or on bands as narrow as its electrons' and holes', whose masses depend strongly on the functional and the U, and whose real carriers often hop as small polarons."}}, "run_times": {"this_property": ["r²SCAN+U+rVV10 single point with band energies, 7 runs (20 atoms, 48 k-points, spin-polarised): from 45 s (bands at 1 k-point) to 15 min (bands at 320 k-points) on 16 vCPUs, summing to 38 min.", "BoltzTraP2, band interpolation and Boltzmann transport (20 atoms, 20 bands, 425 irreducible k-points): 13 s on 4 vCPUs (AMD EPYC).", "Together these used 10 vCPU-hours."]}}